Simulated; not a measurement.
{"formula": "NiCu4Au", "space_group": "C2/m", "property": "Mössbauer parameters", "of": {"nucleus": "197Au"}, "method": {"name": "r²SCAN", "program": "dft", "known_error": "Those of linear gold(I) were 11 to 38% too small, and those of square-planar gold(III) up to 1.9 mm/s off, most of all where the measured one is near zero."}, "notes": ["Spin–orbit coupling is left out, which can move the gradients at and beside Au. In our tests it moved some heavy elements' by next to nothing, and Bi's in Bi₂Se₃ by over half.", "The line was fitted to shifts from −1.47 to +2.45 mm/s, so one outside that range may be further off."], "values": {"sites": {"Au": {"isomer_shift_mm_per_s": null, "quadrupole_splitting_mm_per_s": -1.1, "Vzz_1e21_V_per_m2": -9.84, "asymmetry": 0.58, "Vzz_axis": "towards a neighbouring Ni"}}}, "structure": {"cell": {"a": 8.154, "b": 3.617, "c": 5.27, "beta": 107.96}, "sites": [["Ni", "2a", 0, 0, 0], ["Cu", "4i", 0.3283, 0, 0.1536], ["Cu", "4i", 0.3362, 0, 0.6844], ["Au", "2c", 0, 0, 0.5]], "relaxed_in": "r²SCAN", "starting_structure": "a calculated one from the Alexandria database"}, "ground_state": {"method": "r²SCAN", "program": "dft", "energy_above_hull_meV_per_atom": 40, "magnetic_order": "none"}, "notes_on_the_results": {"notes": ["The parameters are for atoms at rest. Velocities are for the γ ray of 77.3 keV. The splitting has the sign of eQVzz, for the ground level's tabulated quadrupole moment Q of +547 mb (Stone, IAEA, INDC(NDS)-0833, 2021).", "At Au the isomer shift comes out as +3.04 mm/s.", "By Löwdin's projections in the DFT code, Au's d orbitals hold 9.73 electrons, and dxy + dx²−y² − (dxz + dyz)/2 − dz² is +0.02, with z along the axis of Vzz. These counts move charge from anions to cations, so they compare only between sites with like neighbours, and to about 0.03 electron. A positive imbalance makes Vzz more positive, but uneven p orbitals, which aren't counted, often outweigh it.", "The isomer shift is against a source in Pt, from the density at the nucleus by a straight line that is fitted to the measured shifts of 12 sites. It misses those by nearly a fifth of their range, so the shift isn't given as a value."]}, "run_times": {"this_property": ["r²SCAN single point with electric field gradients (6 atoms, 5,408 k-points): 31 s on 16 vCPUs (Intel Xeon).", "r²SCAN single point with electric field gradients on a coarser k-mesh as a check (6 atoms, 2,800 k-points): 2.9 min on 4 vCPUs (Intel Xeon).", "r²SCAN single point (6 atoms, 1,280 k-points): 61 s on 4 vCPUs (AMD EPYC).", "Together these used 24 vCPU-minutes."]}}